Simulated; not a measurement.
{"formula": "Al2O3", "space_group": "Pna2_1", "property": "point defect", "of": {"defect": "interstitial Al"}, "method": {"name": "r²SCAN supercell at one k-point, searched from several starting structures in PBEsol, corrected for its size, and set against HSE06's band edges", "program": "VASP 6.6.1, with our DFT code for the band edges and the permittivity, and pydefect 0.10.1 for the correction", "known_error": "This sort of defect wasn't checked systematically, but donors' levels deeper than 0.1 eV were 0.4 eV from measured ones on average, and anion vacancies' 0.6 eV; formation energies were 0.5 eV off for Schottky and Frenkel pairs, nearly all in halides, and a like calculation of neutral oxygen vacancies was 0.8 eV off."}, "notes": ["Charges from +3 to +1 were calculated, in a supercell of 80 atoms whose images lie 9.6 Å apart. There, at one mean-value k-point, away from Γ, VASP relaxed eleven defect structures with PBEsol, and then, with r²SCAN, the best at each charge that the defect held. A relaxation stops, often at its first step in the second functional, once it is predicted to gain under 4 meV more in the first or 8 meV in the second, and that gain is counted. One that runs out of steps may have up to 50 meV left. The size correction (after Kumagai and Oba) uses a static permittivity of 11.0 to 11.5 by axis.", "The remaining notes are on the crystal's structure and ground state.", "A real form can lie above another if it is made at high pressure or temperature. DFT can also misrank two forms, as r²SCAN puts rutile above anatase, and hcp Co above bcc.", "The gap in r²SCAN is typically 20 to 30% too narrow, by our tests."], "caution": "Some of these results are doubtful; see the notes after them.", "structure": {"cell": {"a": 4.837, "b": 8.312, "c": 8.937}, "sites": [["Al", "4a", 0.1732, 0.0305, 0], ["Al", "4a", 0.1837, 0.66, 0.0098], ["Al", "4a", 0.1861, 0.346, 0.7881], ["Al", "4a", 0.177, 0.3476, 0.2007], ["O", "4a", 0.0204, 0.8243, 0.1288], ["O", "4a", 0.0216, 0.4881, 0.6353], ["O", "4a", 0.0186, 0.1685, 0.1411], ["O", "4a", 0.1567, 0.6686, 0.3742], ["O", "4a", 0.157, 0.999, 0.4054], ["O", "4a", 0.1567, 0.3388, 0.3997]], "relaxed_in": "r²SCAN", "starting_structure": "a measured one from the Crystallography Open Database"}, "values": {"host_band_gap_eV": 7.0, "stable_charges": [3, 2], "further_charges_may_be_stable": true, "transition_levels": [{"charges": "+3/+2", "above_valence_band_eV": null, "below_conduction_band_eV": null}], "formation_energy_with_fermi_level_at_valence_band_top_eV": {"+3": -11.0, "+2": null}, "formation_energy_with_fermi_level_in_mid_gap_eV": -0.51, "growth_for_these_energies": {"favours_the_defect": "most", "chemical_potentials_from_elements_at_0_K_eV": {"Al": 0.0}, "in_equilibrium_with": ["elemental Al"]}, "opposite_growth": {"chemical_potentials_from_elements_at_0_K_eV": {"Al": -6.56}, "in_equilibrium_with": ["O₂ gas at 1000 K and 1 bar"], "adds_to_formation_energy_eV": 6.56}}, "ground_state": {"method": "r²SCAN", "program": "our DFT code", "energy_above_hull_meV_per_atom": 25, "magnetic_order": "none"}, "notes_on_the_results": {"notes": ["Aligned by the mean electrostatic potential, HSE06's valence-band top lies 0.92 eV below r²SCAN's, and its conduction-band bottom 0.08 eV above r²SCAN's, whose gap is 6.00 eV with the supercell's settings. Unless it is said below, a deep level stays put while those edges move, so its depth changes by that edge's shift.", "The level (+3/+2) isn't settled: at a charge of +2, the search for a trapped electron found only one that has at most a quarter of its orbital on any one atom, and whose depth this method can't give. Such a carrier can still be a small polaron that one atom shares with its neighbours. By r²SCAN or r²SCAN+rVV10, with the self-interaction taken out, most that we examined had over two thirds of their orbital on seven atoms. Whatever that state's energy, the charges +3 and +1 cross 6.82 eV above the valence-band top and 0.18 eV below the conduction-band bottom.", "At a charge of +3, it has 6 O at 1.84 to 2.06 Å, and one Al atom has moved 1.6 Å away from it. At a charge of +1, it has 3 O at 1.75 to 1.82 Å, and one O atom has moved 0.9 Å off its site.", "No run was made at a negative charge, since the search stops where PBEsol shows no level of the defect's own for more electrons, so such a state isn't ruled out.", "These further numbers aren't settled. A state at a charge of +2 isn't counted, since a carrier might trap itself more deeply. If it is counted, then by r²SCAN's own states, at +3, +2 and +1, (+3/+2) lies 1.74 eV inside the conduction band. At a charge of +2 the search for a trapped electron found one that is bound by 0.80 eV, but only 24% of it lies on its leading atom. The distortion that traps the electron costs 3.29 eV, so that its light would peak at 2.91 eV.", "Whether a charge more negative than +2 is stable isn't known, since that turns on an energy that this method can't give.", "These numbers aren't settled, and are only for information. With the Fermi level at the valence-band top, the formation energy came out at −4.25 eV or less at a charge of +2, 2.63 eV at +1 and 9.59 eV at 0. A bound isn't a run's energy, but that of the next charge with a weakly bound carrier added. Counted from the valence-band top, the runs put the level (+1/0) at 6.96 eV.", "O₂ is taken as no richer than at 1000 K and 1 bar, and all else is at 0 K. With the Fermi level less than 3.67 eV above the valence-band top its energy is below zero, so it would form until it had pushed the Fermi level back.", "The size correction reaches 2.1 eV, so the energy at a charge of +3 is less sure. Only its likeliest places were calculated, so a lower one may have been missed. Only the nearest neighbours are listed, so longer bonds may be left out. HSE06 often makes so wide a gap too narrow, by a few tenths of an eV or, in the widest, by over 2 eV, so levels may lie further from one edge or both than is given, and one just inside the true gap may be missed. The edges' error also passes into the formation energies of charged states, and of those with a shallow or localised carrier.", "The remaining notes are on the crystal's structure and ground state.", "The crystal lies 25 meV per atom above another structure of this formula, a measured one (COD 2300448) in space group R-3c."]}, "run_times": {"this_property": ["Our DFT code, r²SCAN single point (40 atoms, 24 k-points): 17 s on 4 vCPUs (AMD EPYC).", "Our DFT code, HSE06 single point (40 atoms, 16 k-points): 67 s on 16 vCPUs (AMD EPYC).", "Our DFT code, r²SCAN single point with band energies (40 atoms, 54 k-points, bands at 4 k-points): 10 s on 16 vCPUs (AMD EPYC).", "Our DFT code, r²SCAN DFPT Γ-point phonons, permittivity and Born charges with their ground state (40 atoms, 24 k-points, further k-points of its own for the field's response): 94 s on 16 vCPUs (AMD EPYC).", "pydefect, finite-size charge corrections, 17 runs: 1 to 3 s each on 4 vCPUs (Intel Xeon), summing to 33 s.", "Its runs, timed or not, include those on the perfect crystal, and any on an element, but not those behind its hull of competing phases."]}}